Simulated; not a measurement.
{"what": "Modifying a surface, as before an etch: added Cl, on bare GaN(10-10)", "coverage": "8 Cl atoms in the cell, which is 8.1 per nm², or 4/3 for each (1×1) cell of the unreconstructed face", "series": "The coverage changes, through 2, 4, 6, 8 and 12 in the cell.", "method": "Plane-wave PAW DFT in our DFT code, with a smooth cutoff centred on 570 eV, a Γ-centred 2×2 mesh, a dipole correction, and Gaussian smearing of 0.02 eV, extrapolated to zero. Slabs and gases were relaxed in r²SCAN+rVV10. RPBE, rev-vdW-DF2 and HSE06 are single points on the r²SCAN+rVV10 structures and lattice, and of those only rev-vdW-DF2 has dispersion. The cell keeps the untreated lattice, so a modified layer can be strained. Energies have no zero-point, thermal or spin–orbit terms, and none is a barrier. Each slab's energy had a search for lower electronic states, spin-polarised ones included (a lighter one in HSE06). Each gas is the lowest of a few shapes, in each functional's own lowest spin, which needn't be the measured ground state.", "starting_surface": "Ga₄₈N₄₈, over 98.6 Å². The slab was cut from the bulk crystal, with 4 bilayers and a bare, relaxed back. The lowest 2 are held.", "search": "Basin hopping with short anneals, on the learned potentials PET-MAD-XS and PET-MAD-S (1.6), which have no spin, tried 7,762 structures, with the added atoms on the surface, in its bonds and beneath it. From the lowest, 200 more were tried on another learned potential. In at least one round the lowest there didn't count, as part of its layer had come off or stood too high. The lowest structures on like materials, at a neighbouring coverage (after a further search) and with other added elements were also tried here, first on a learned potential. The structure shown was missed by this coverage's own search, and found by a further search from a neighbouring coverage's lowest. The surface's own atoms could move, but none was added or lost. A structure didn't count if a molecule had come off, if two like added atoms had bonded, if one lay among the held atoms, or if it stood over 6 Å above the starting top. DFT calculated 26 of them and relaxed 14, with PET-MAD-S choosing the optimiser's steps. DFT ranked them without spin, apart from the few that had a search for lower states, and then tried 4 of the others again with spin. The lowest in this cell needn't be the real surface's form, nor one that it can reach.", "known_errors": "This surface's values haven't been checked against measurements. On elemental metals, r²SCAN+rVV10 overbound 14 measured adatoms by a mean 12% of their bonds (0.41 eV), and RPBE erred by 5%. Against nine measured enthalpies of reactions among main-group gases, the bare electronic energies were off by a mean 2% (0.16 eV) in r²SCAN+rVV10, 8% in RPBE, 5% in rev-vdW-DF2 and 2% in HSE06. Against four of tungsten's fluorides, which also lack spin–orbit coupling, r²SCAN+rVV10 overbound by a mean 7% (0.9 eV). Removal energies haven't been checked against measurements, and aren't etch rates. They can jump by several eV between coverages, with how well the hole heals. Of about 1,600 whose remaining atoms another calculation also reached, a fifth were over 10% lower with the rest in its lowest known form. RPBE's removal energies can be far below the others'. In one test each on Si, TiN and HfO₂, relaxing the slabs in RPBE at its own volume raised them by 1, 5 and 19% (up to 0.65 eV), which closed under a fifth of that difference. A second search, twice as hard and from another seed, ended over 0.05 eV a cell above or below the first in 3 of 78 plain overlayers, and in 33 of 76 rebuilt layers. Those 33 differed by a median 3% of the mean reaction energy (0.04 eV), and four by over 10%. On the same structures and one k-point, VASP differed from our DFT code by a mean 0.7% in both 173 reaction energies (0.01 eV) and 100 removal energies (0.03 eV). Lower structures can still have been missed. A rebuilt layer's shift of levels depends on the structure that its search ended in, which all the methods share. In 76 such layers a second search moved it by a mean 22% (0.24 eV) in r²SCAN+rVV10, and by up to 2 eV, with a change of sign. It moved 78 plain overlayers' shifts by a mean 4%, and seven of those by 0.05 to 0.5 eV.", "lowest_structure_in_r²SCAN+rVV10": "Back bonds broken in the cell: 7. Added atoms that lie beneath a neighbour: 0. Atoms other than H, N, O, S and halogens that lie over 1.2 Å from the starting places that they best match: 2 Ga (up to 1.3 Å). New bonds among the surface's own atoms: 2 N–N and 3 Ga–N. Formed, and still on the surface: 1 N₃.", "reaction_energies_eV (negative is downhill)": [{"reaction": "1/2 Cl₂(g) → Cl(surface)", "mean_from_the_starting_surface": {"r²SCAN+rVV10": -1.74, "RPBE": -1.22, "rev-vdW-DF2": -1.54, "HSE06": -1.48}, "methods_on_its_sign": "they agree", "mean_from_6_to_8_in_the_cell": {"r²SCAN+rVV10": -1.51, "RPBE": -0.67, "rev-vdW-DF2": -1.2, "HSE06": -1.19}}, {"reaction": "Cl(g) → Cl(surface)", "mean_from_the_starting_surface": {"r²SCAN+rVV10": -3.05, "RPBE": -2.51, "rev-vdW-DF2": -2.96, "HSE06": -2.78}, "methods_on_its_sign": "they agree"}, {"reaction": "HCl(g) → Cl(surface) + 1/2 H₂(g)", "mean_from_the_starting_surface": {"r²SCAN+rVV10": -0.78, "RPBE": -0.31, "rev-vdW-DF2": -0.68, "HSE06": -0.5}, "methods_on_its_sign": "they agree"}], "taking_off_an_atom": {"about": "The energy to take one atom of the surface into the gas, alone or with ligands from within 5 Å. PET-MAD-S ranked up to 12 unlike atoms that have enough within that reach, mostly with only their own and the nearest others, and DFT relaxed what the easiest of those left behind. That had no further search, so each value is an upper bound on its reaction's energy in this cell. A lone atom was taken from a modified site. Bonds and moves are net changes, since a like atom can drop into the hole. Only these products were tried.", "from_this_surface": [{"leaves_as": "GaCl₃(g)", "its_unpaired_electrons_in_r²SCAN+rVV10": 0, "energy_eV": {"r²SCAN+rVV10": 3.01, "RPBE": 0.81, "rev-vdW-DF2": 2.54, "HSE06": 2.03}, "methods_on_the_sign": "they agree", "bonds_cut": {"Ga–N": 3, "Ga–Cl": 2}, "its_ligands": "It had 1 of its 3 ligands, and took 2 from other atoms.", "atoms_tried": 8, "largest_move_of_the_rest_Å": 1.99}]}, "the_modified_layer": {"about": "All in r²SCAN+rVV10, as means over each group. For the surface's own atoms, two numbers are the values before and after the modification. Bonds are judged by distance. A back bond joins two of the starting surface's atoms, other than H and terminal groups, and counts as broken once it's 25% longer, its N is within 1.2 Å of another, or another atom has gone into it. ICOHP (more negative for a stronger covalent bond, and not a bond energy) and the bond order ICOBI come from our DFT code's own, still provisional projection, and compare only between bonds of the same elements. Bader's charges are left out where their basins are in doubt. Löwdin's depend on the projection, and show only trends.", "added_atoms": [{"atoms": "6 Cl, bonded to 1 Ga", "height_over_those_Å": 2.08, "Bader_charge_e": -0.56, "Löwdin_charge_e": -0.2, "Cl–Ga": {"length_Å": 2.12, "ICOHP_eV": -7.59, "ICOBI": 0.97}}, {"atoms": "2 Cl, bonded to 2 Ga", "height_over_those_Å": 1.38, "Bader_charge_e": -0.57, "Löwdin_charge_e": 0.02, "Cl–Ga": {"length_Å": 2.275, "range_Å": [2.25, 2.31], "ICOHP_eV": -4.85, "ICOBI": 0.59}}], "lowest_and_highest_added_atom_over_the_starting_top_Å": [0.39, 2.38], "mean_distance_to_the_nearest_like_added_atom_Å": {"Cl": 3.22}, "the_surface's_atoms": [{"atoms": "8 Ga, bonded to 1 Cl of the added atoms", "rise_Å": 0.3, "Bader_charge_e": [1.59, 1.66], "change_of_Löwdin_charge_e": -0.1, "back_bonds_an_atom": {"before": 3.2, "kept": 2.6, "broken": 0.6, "new": {"N": 0.4}}, "kept_back_bonds": {"to": "N", "length_Å": [1.899, 1.953], "ICOHP_eV": [-6.2, -5.46], "ICOBI": [0.759, 0.649]}}, {"atoms": "1 Ga, bonded to 2 Cl of the added atoms", "rise_Å": -0.12, "Bader_charge_e": [1.68, 1.61], "change_of_Löwdin_charge_e": -0.12, "back_bonds_an_atom": {"before": 4.0, "kept": 2.0, "broken": 2.0}, "kept_back_bonds": {"to": "N", "length_Å": [1.987, 1.896], "ICOHP_eV": [-4.99, -6.3], "ICOBI": [0.573, 0.785]}}], "broken_back_bonds_in_the_cell": 7}, "levels_eV": {"about": "The edges are the highest filled and lowest empty levels on the mesh, from the vacuum over the top face. The whole slab's are often states of its untreated back, so the upper half's take only levels with a third or more of their weight above about the starting slab's middle, and can jump by 1 eV or more as a level crosses that share. They are a thin slab's, which may be surface states, and aren't the bulk's ionisation energy or electron affinity.", "edges": {"r²SCAN+rVV10": {"before": {"whole_slab": [-5.87, -3.91], "upper_half": [-5.87, -3.91]}, "after": {"whole_slab": [-7.4, -6.09], "upper_half": [-7.4, -4.94]}}, "HSE06": {"before": {"whole_slab": [-6.27, -3.46], "upper_half": [-6.27, -3.46]}, "after": {"whole_slab": [-8.0, -5.82], "upper_half": [-8.0, -4.66]}}}, "rise_of_the_vacuum_level_over_the_held_atoms'_potential": {"r²SCAN+rVV10": 2.39, "RPBE": 2.39, "rev-vdW-DF2": 2.2, "HSE06": 2.57}}, "other_structures": {"others_that_r²SCAN+rVV10_relaxed_to_within_0.01_to_0.2_eV_a_cell": 3, "some_with_other_sites_or_bonds (which needn't be the next lowest)": [{"r²SCAN+rVV10_energy_above_this_one_eV_a_cell": 0.14, "added_atoms": "8 Cl bonded to 2 Ga. Broken bonds of the surface's own: 7. New ones: 5."}, {"r²SCAN+rVV10_energy_above_this_one_eV_a_cell": 0.48, "added_atoms": "4 Cl bonded to 1 Ga; 2 Cl bonded to 2 Ga; 2 Cl bonded to 3 Ga, with at least one of those over 0.6 Å above it. Broken bonds of the surface's own: 9. New ones: 3."}, {"r²SCAN+rVV10_energy_above_this_one_eV_a_cell": 2.14, "added_atoms": "5 Cl bonded to 1 Ga; 2 Cl bonded to 1 N; 1 Cl bonded to 2 Ga. Broken bonds of the surface's own: 4. New ones: 3."}]}, "structure": {"about": "Relaxed in r²SCAN+rVV10, in Cartesian Å, and without its 48 deepest atoms.", "cell": [[10.845, 0.0, 0.0], [-4.937, 9.095, 0.0], [0.0, 0.0, 29.0]], "added": ["Cl 3.23 3.72 13.52", "Cl 5.93 5.51 13.49", "Cl -1.97 6.84 13.46", "Cl 0.07 3.12 13.37", "Cl 0.51 8.89 13.36", "Cl 8.43 1.05 13.32", "Cl 2.03 6.28 11.59", "Cl 4.85 7.80 11.52"], "others": ["N 1.72 0.55 13.54", "N 1.67 0.43 12.43", "Ga 6.22 5.17 11.42", "Ga 3.39 3.72 11.41", "Ga -1.88 6.78 11.36", "Ga 8.11 1.72 11.32", "Ga 5.27 0.17 11.27", "Ga 0.08 3.30 11.25", "N 1.67 0.23 11.19", "N 7.20 3.37 11.00", "N 4.37 1.84 10.97", "N -0.85 4.94 10.91", "N 4.69 4.65 10.32", "N 7.47 6.18 10.30", "N 1.82 3.20 10.30", "N -1.00 1.87 10.29", "N 7.04 0.35 10.29", "N -0.58 7.81 10.28", "Ga -0.03 0.24 10.22", "Ga 3.00 7.79 10.21", "Ga 2.77 1.50 10.11", "Ga 5.62 2.92 10.07", "Ga 0.30 6.11 10.07", "Ga 8.42 4.45 10.04", "Ga 4.35 5.30 8.54", "Ga 7.13 6.83 8.53", "N 3.41 7.05 8.49", "N -4.64 8.57 8.49", "Ga 1.58 3.79 8.45", "Ga -0.93 8.33 8.43", "Ga 9.60 2.29 8.38", "Ga 6.81 0.78 8.38", "N 3.06 0.93 8.33", "N 0.68 5.51 8.31", "N 5.89 2.46 8.24", "N 8.68 3.97 8.23", "N 6.01 5.56 7.53", "Ga 4.52 8.34 7.51", "N 3.26 4.02 7.51", "N -2.03 7.03 7.51", "N 0.47 2.48 7.49", "N 0.78 8.54 7.49", "N 8.53 0.94 7.48", "Ga 1.74 6.85 7.47", "Ga 1.36 0.77 7.47", "Ga 4.16 2.29 7.46", "Ga -1.07 5.34 7.46", "Ga 6.95 3.84 7.44"]}, "second_search": {"method": "A random sample of series was searched again, twice as hard and from another seed, with the same DFT.", "lowest_structure_in_r²SCAN+rVV10": "Back bonds broken in the cell: 4. Added atoms that lie beneath a neighbour: 0. Atoms other than H, N, O, S and halogens that lie over 1.2 Å from the starting places that they best match: 1 Ga (up to 1.2 Å). New bonds among the surface's own atoms: 2 Ga–N and 1 N–N. DFT also reached a lower structure, which doesn't count, as N₂ had come off it. The lowest that doesn't count lies 0.62 eV a cell below this one (5% of the first reaction's size).", "mean_energy_of 1/2 Cl₂(g) → Cl(surface), eV": {"r²SCAN+rVV10": -1.48, "RPBE": -0.96, "rev-vdW-DF2": -1.32}, "rise_of_the_vacuum_level_eV": {"r²SCAN+rVV10": 1.99, "RPBE": 1.99, "rev-vdW-DF2": 1.81}}, "beyond_DFT": {"method": "The RPA is exact exchange and the random-phase approximation's correlation on PBEsol's orbitals, in our DFT code, as single points without spin on the r²SCAN+rVV10 structures, and rSE adds renormalised single excitations. The slabs have one shifted k-point, or 2×2 where that needed a large correction, and 10 Å or more of vacuum, and the response a cutoff of 200 eV, with our DFT code's own corrections for the mesh and that cutoff. A 2×2 mesh moved three such energies by at most 2%, and six with large corrections by 1 to 22% (about 0.02 eV at most). 400 eV moved three on Si(100) by about 1%. These values haven't been checked against measurements.", "k_mesh": "1×1", "reaction": "1/2 Cl₂(g) → Cl(surface)", "mean_from_the_starting_surface_eV": {"RPA": -1.55, "RPA+rSE": -1.59}}, "run_times": ["r²SCAN+rVV10 relaxation of the starting surface in our DFT code, with other functionals' single points (96 atoms): 776 s on 16 vCPUs (AMD EPYC).", "r²SCAN+rVV10 relaxations of a gas in our DFT code, with other functionals' single points, 5 runs (1 to 4 atoms): 29 to 291 s each on 8 vCPUs (AMD EPYC).", "relaxations with the treatment undone, on the learned potential PET-MAD-S (1.6): 13 s on 16 vCPUs (Intel Xeon 6975P-C).", "HSE06 single points in our DFT code, from r²SCAN+rVV10's states, 2 runs (96 to 104 atoms): 29 to 53 s each on one H100.", "basin hopping on the learned potentials PET-MAD-XS and PET-MAD-S (1.6), 7 runs (104 atoms): 1,586 to 4,168 s each on 16 vCPUs (AMD EPYC, Intel Xeon).", "random changes to structures, with no calculation, 2 runs: 7 to 8 s each on 4 vCPUs (AMD EPYC).", "relaxations with a learned potential, and not DFT, 6 runs (104 atoms): 1 to 30 s each on one shared H100.", "r²SCAN+rVV10 relaxations of a coverage's candidates in our DFT code, with other functionals' single points, 7 runs (104 atoms): 601 to 3,220 s each on 16 vCPUs (AMD EPYC, AMD EPYC 9755, Intel Xeon).", "r²SCAN+rVV10 relaxations of the surfaces that products leave behind, in our DFT code, with other functionals' single points (100 atoms): 1,076 s on 16 vCPUs (Intel Xeon 6975P-C).", "the RPA on PBEsol's orbitals, in our DFT code, 3 runs (2 to 104 atoms): 15 to 40 s each on one H100."]}